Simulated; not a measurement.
{"formula": "BaVO3Cl", "space_group": "Pnma", "property": "infrared spectrum", "method": {"name": "r²SCAN, from the harmonic vibrations at Γ and the Born charges", "program": "dft", "known_error": "In our tests of r²SCAN on 200 measured infrared and Raman lines of 41 crystals, half of the frequencies were within 1.6% and nine in ten within 7%, soft ones worst, but no intensity was compared with a measurement."}, "notes": ["By symmetry, the optical modes are 11Ag + 7B1g + 11B2g + 7B3g, seen in Raman spectra alone; 10B1u + 6B2u + 10B3u, seen in infrared spectra alone; and 7Au, seen in neither.", "Only a few kinds of bond are examined in naming a mode's motion, so it may also stretch others.", "The lines are at their harmonic, transverse frequencies. Stability away from Γ wasn't calculated. Intensities are areas, averaged over directions and for a mole of the formula as it's written. A relative one has the largest as 100, and is null where symmetry forbids the line. Brackets give the direction of the field that is absorbed. Only the main shares of the kinetic energy are given.", "The remaining notes are on the crystal's structure and ground state.", "In our tests on thirteen oxides of pentavalent V, the gap in r²SCAN was from 13% narrower than the measured one to 30% wider, and more often wider."], "values": {"infrared_active_lines": 26, "strongest_line_cm-1": 273, "its_intensity_km_per_mol": 1838, "total_intensity_km_per_mol": 4371, "highest_polar_longitudinal_frequency_cm-1": 1013, "lines": [{"frequency_cm-1": 45, "symmetry": "Au", "relative_intensity": null, "raman_active": false, "kinetic_energy": "Ba 58%, Cl 15%"}, {"frequency_cm-1": 60, "symmetry": "Ag", "relative_intensity": null, "raman_active": true, "kinetic_energy": "Ba 74%"}, {"frequency_cm-1": 62, "symmetry": "B3g", "relative_intensity": null, "raman_active": true, "kinetic_energy": "Ba 93%"}, {"frequency_cm-1": 66, "symmetry": "B1g", "relative_intensity": null, "raman_active": true, "kinetic_energy": "Ba 89%"}, {"frequency_cm-1": 71, "symmetry": "B1u (∥ c)", "relative_intensity": 0, "raman_active": false, "kinetic_energy": "Ba 72%"}, {"frequency_cm-1": 73, "symmetry": "B3u (∥ a)", "relative_intensity": 0, "raman_active": false, "kinetic_energy": "Ba 45%, V 28%, O 21%"}, {"frequency_cm-1": 86, "symmetry": "Au", "relative_intensity": null, "raman_active": false, "kinetic_energy": "V 43%, O 29%, Ba 28%"}, {"frequency_cm-1": 87, "symmetry": "Ag", "relative_intensity": null, "raman_active": true, "kinetic_energy": "Ba 93%"}, {"frequency_cm-1": 90, "symmetry": "B2u (∥ b)", "relative_intensity": 0, "raman_active": false, "kinetic_energy": "Ba 41%, V 34%, O 25%"}, {"frequency_cm-1": 94, "symmetry": "B2g", "relative_intensity": null, "raman_active": true, "kinetic_energy": "Ba 81%"}, {"frequency_cm-1": 106, "symmetry": "B3u (∥ a)", "relative_intensity": 0, "raman_active": false, "kinetic_energy": "Ba 37%, O 23%, V 22%"}, {"frequency_cm-1": 111, "symmetry": "B1u (∥ c)", "relative_intensity": 0, "raman_active": false, "kinetic_energy": "O 39%, V 38%, Ba 16%"}, {"frequency_cm-1": 115, "symmetry": "B1u (∥ c)", "relative_intensity": 4, "raman_active": false, "kinetic_energy": "Ba 43%, V 29%, O 26%"}, {"frequency_cm-1": 122, "symmetry": "B3u (∥ a)", "relative_intensity": 5, "raman_active": false, "kinetic_energy": "Ba 50%, O 28%, V 21%"}, {"frequency_cm-1": 124, "symmetry": "Ag", "relative_intensity": null, "raman_active": true, "kinetic_energy": "O 36%, Cl 26%, Ba 24%"}, {"frequency_cm-1": 125, "symmetry": "B2g", "relative_intensity": null, "raman_active": true, "kinetic_energy": "Ba 78%"}, {"frequency_cm-1": 128, "symmetry": "B2g", "relative_intensity": null, "raman_active": true, "kinetic_energy": "O 43%, Ba 31%"}, {"frequency_cm-1": 135, "symmetry": "B1u (∥ c)", "relative_intensity": 3, "raman_active": false, "kinetic_energy": "Cl 80%"}, {"frequency_cm-1": 137, "symmetry": "B3u (∥ a)", "relative_intensity": 0, "raman_active": false, "kinetic_energy": "Cl 77%"}, {"frequency_cm-1": 138, "symmetry": "B3g", "relative_intensity": null, "raman_active": true, "kinetic_energy": "O 88%"}, {"frequency_cm-1": 140, "symmetry": "B2g", "relative_intensity": null, "raman_active": true, "kinetic_energy": "Cl 76%, O 15%"}, {"frequency_cm-1": 146, "symmetry": "Ag", "relative_intensity": null, "raman_active": true, "kinetic_energy": "Cl 57%, O 29%"}, {"frequency_cm-1": 147, "symmetry": "B1g", "relative_intensity": null, "raman_active": true, "kinetic_energy": "O 88%"}, {"frequency_cm-1": 155, "symmetry": "B2u (∥ b)", "relative_intensity": 2, "raman_active": false, "kinetic_energy": "O 63%, Cl 30%"}, {"frequency_cm-1": 166, "symmetry": "Au", "relative_intensity": null, "raman_active": false, "kinetic_energy": "O 61%, Cl 26%"}, {"frequency_cm-1": 166, "symmetry": "B3u (∥ a)", "relative_intensity": 3, "raman_active": false, "kinetic_energy": "Cl 85%"}, {"frequency_cm-1": 170, "symmetry": "Ag", "relative_intensity": null, "raman_active": true, "kinetic_energy": "Cl 92%"}, {"frequency_cm-1": 171, "symmetry": "B1u (∥ c)", "relative_intensity": 0, "raman_active": false, "kinetic_energy": "Cl 82%"}, {"frequency_cm-1": 177, "symmetry": "B2g", "relative_intensity": null, "raman_active": true, "kinetic_energy": "Cl 85%"}, {"frequency_cm-1": 198, "symmetry": "B3g", "relative_intensity": null, "raman_active": true, "kinetic_energy": "Cl 59%, O 32%"}, {"frequency_cm-1": 200, "symmetry": "B1g", "relative_intensity": null, "raman_active": true, "kinetic_energy": "Cl 65%, O 27%"}, {"frequency_cm-1": 202, "symmetry": "Au", "relative_intensity": null, "raman_active": false, "kinetic_energy": "Cl 58%, O 38%"}, {"frequency_cm-1": 208, "symmetry": "B2u (∥ b)", "relative_intensity": 4, "raman_active": false, "kinetic_energy": "Cl 56%, O 37%"}, {"frequency_cm-1": 210, "symmetry": "Ag", "relative_intensity": null, "raman_active": true, "kinetic_energy": "V 49%, O 47%"}, {"frequency_cm-1": 219, "symmetry": "B2g", "relative_intensity": null, "raman_active": true, "kinetic_energy": "V 49%, O 43%"}, {"frequency_cm-1": 252, "symmetry": "B1g", "relative_intensity": null, "raman_active": true, "kinetic_energy": "O 66%, Cl 19%"}, {"frequency_cm-1": 254, "symmetry": "B3g", "relative_intensity": null, "raman_active": true, "kinetic_energy": "O 63%, Cl 23%"}, {"frequency_cm-1": 260, "symmetry": "Ag", "relative_intensity": null, "raman_active": true, "kinetic_energy": "V 68%, O 31%"}, {"frequency_cm-1": 261, "symmetry": "B1u (∥ c)", "relative_intensity": 0, "raman_active": false, "kinetic_energy": "O 93%"}, {"frequency_cm-1": 264, "symmetry": "B2g", "relative_intensity": null, "raman_active": true, "kinetic_energy": "V 68%, O 31%"}, {"frequency_cm-1": 264, "symmetry": "B3u (∥ a)", "relative_intensity": 0, "raman_active": false, "kinetic_energy": "O 94%"}, {"frequency_cm-1": 272, "symmetry": "Au", "relative_intensity": null, "raman_active": false, "kinetic_energy": "O 79%, V 21%"}, {"frequency_cm-1": 273, "symmetry": "B2u (∥ b)", "relative_intensity": 100, "raman_active": false, "kinetic_energy": "O 80%, V 20%"}, {"frequency_cm-1": 368, "symmetry": "Ag", "relative_intensity": null, "raman_active": true, "kinetic_energy": "O 77%, V 22%"}, {"frequency_cm-1": 381, "symmetry": "B2u (∥ b)", "relative_intensity": 2, "raman_active": false, "kinetic_energy": "O 88%"}, {"frequency_cm-1": 382, "symmetry": "Au", "relative_intensity": null, "raman_active": false, "kinetic_energy": "O 90%"}, {"frequency_cm-1": 382, "symmetry": "B2g", "relative_intensity": null, "raman_active": true, "kinetic_energy": "O 81%, V 19%"}, {"frequency_cm-1": 396, "symmetry": "B3g", "relative_intensity": null, "raman_active": true, "kinetic_energy": "O 72%, V 28%"}, {"frequency_cm-1": 396, "symmetry": "B1g", "relative_intensity": null, "raman_active": true, "kinetic_energy": "O 72%, V 27%"}, {"frequency_cm-1": 414, "symmetry": "B1u (∥ c)", "relative_intensity": 0, "raman_active": false, "kinetic_energy": "O 86%"}, {"frequency_cm-1": 424, "symmetry": "B3u (∥ a)", "relative_intensity": 0, "raman_active": false, "kinetic_energy": "O 87%"}, {"frequency_cm-1": 496, "symmetry": "B1g", "relative_intensity": null, "raman_active": true, "kinetic_energy": "O 75%, V 25%"}, {"frequency_cm-1": 496, "symmetry": "B3g", "relative_intensity": null, "raman_active": true, "kinetic_energy": "O 75%, V 25%"}, {"frequency_cm-1": 524, "symmetry": "Au", "relative_intensity": null, "raman_active": false, "kinetic_energy": "O 89%", "motion": "stretches V–O"}, {"frequency_cm-1": 528, "symmetry": "B2u (∥ b)", "relative_intensity": 44, "raman_active": false, "kinetic_energy": "O 89%", "motion": "stretches V–O"}, {"frequency_cm-1": 530, "symmetry": "Ag", "relative_intensity": null, "raman_active": true, "kinetic_energy": "O 97%"}, {"frequency_cm-1": 532, "symmetry": "B2g", "relative_intensity": null, "raman_active": true, "kinetic_energy": "O 98%"}, {"frequency_cm-1": 597, "symmetry": "B3u (∥ a)", "relative_intensity": 18, "raman_active": false, "kinetic_energy": "O 60%, V 40%"}, {"frequency_cm-1": 622, "symmetry": "B1u (∥ c)", "relative_intensity": 7, "raman_active": false, "kinetic_energy": "O 64%, V 36%"}, {"frequency_cm-1": 690, "symmetry": "B1g", "relative_intensity": null, "raman_active": true, "kinetic_energy": "O 69%, V 31%", "motion": "stretches V–O"}, {"frequency_cm-1": 693, "symmetry": "B3g", "relative_intensity": null, "raman_active": true, "kinetic_energy": "O 69%, V 31%", "motion": "stretches V–O"}, {"frequency_cm-1": 700, "symmetry": "Ag", "relative_intensity": null, "raman_active": true, "kinetic_energy": "O 95%", "motion": "stretches V–O"}, {"frequency_cm-1": 705, "symmetry": "B2g", "relative_intensity": null, "raman_active": true, "kinetic_energy": "O 95%", "motion": "stretches V–O"}, {"frequency_cm-1": 762, "symmetry": "B1u (∥ c)", "relative_intensity": 10, "raman_active": false, "kinetic_energy": "O 87%", "motion": "stretches V–O"}, {"frequency_cm-1": 768, "symmetry": "B3u (∥ a)", "relative_intensity": 0, "raman_active": false, "kinetic_energy": "O 89%", "motion": "stretches V–O"}, {"frequency_cm-1": 972, "symmetry": "B3u (∥ a)", "relative_intensity": 14, "raman_active": false, "kinetic_energy": "O 73%, V 27%", "motion": "stretches V–O"}, {"frequency_cm-1": 984, "symmetry": "B1u (∥ c)", "relative_intensity": 20, "raman_active": false, "kinetic_energy": "O 73%, V 27%", "motion": "stretches V–O"}, {"frequency_cm-1": 992, "symmetry": "Ag", "relative_intensity": null, "raman_active": true, "kinetic_energy": "O 74%, V 26%", "motion": "stretches V–O"}, {"frequency_cm-1": 1003, "symmetry": "B2g", "relative_intensity": null, "raman_active": true, "kinetic_energy": "O 74%, V 26%", "motion": "stretches V–O"}]}, "structure": {"cell": {"a": 10.516, "b": 5.271, "c": 7.387}, "sites": [["Ba", "4c", 0.1958, 0.25, 0.0972], ["V", "4c", 0.0428, 0.25, 0.5485], ["O", "4c", 0.143, 0.25, 0.7142], ["O", "8d", 0.0932, 0.5073, 0.4058], ["Cl", "4c", 0.3956, 0.25, 0.4251]], "relaxed_in": "r²SCAN", "starting_structure": "a calculated one from the Materials Project"}, "ground_state": {"method": "r²SCAN", "program": "dft", "energy_above_hull_meV_per_atom": 0, "magnetic_order": "none"}, "notes_on_the_results": {"notes": ["The Born charges, as means over directions and each element's atoms, are 2.83 for Ba, 4.20 for V, −1.91 for O and −1.29 for Cl. A line's dipole needn't follow from the mean Born charges, since their principal values run from 2.53 to 6.87 for V and from −3.85 to −0.72 for O."]}, "run_times": {"this_property": ["r²SCAN DFPT Γ-point phonons, permittivity and Born charges with their ground state (24 atoms, 36 k-points, further k-points of its own for the field's response): 69 s on 16 vCPUs (AMD EPYC)."]}}